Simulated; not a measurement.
{"formula": "Ca3PdSn5", "space_group": "P-62m", "property": "electric field gradients and quadrupole couplings", "method": {"name": "r²SCAN", "program": "our DFT code", "known_error": "In our tests on 74 crystals, 83 quadrupole couplings of various elements lay typically 10% from the measured ones, and within 25% four times in five, though small ones can be far off."}, "notes": ["The gradients are for atoms at rest. Vzz is the tensor's principal value of largest size. A coupling is the size of eQVzz/h, for the isotope's tabulated quadrupole moment Q (Stone, IAEA, INDC(NDS)-0833, 2021). A site's number counts its element's sites in the structure's order.", "Spin–orbit coupling is left out, which can move the gradients at and beside Sn. In our tests it moved some heavy elements' by next to nothing, and Bi's in Bi₂Se₃ by over half.", "The gradient at Pd is what is left of large parts that cancel. In our repeats of gradients over 0.3 × 10²¹ V/m² that passed our other checks, our DFT code's and VASP's sizes differed by over a quarter at 3 of 36 sites of Pd and 12 of 55 of Pt."], "caution": "Some of these results are doubtful; see the notes after them.", "values": {"sites": {"Ca": {"Vzz_1e21_V_per_m2": -0.42, "asymmetry": 0.58, "Vzz_axis": "at right angles to c", "isotope": "43Ca", "quadrupole_coupling_size_MHz": 0.412, "highest_NQR_line_MHz": 0.085}, "Pd": {"Vzz_1e21_V_per_m2": -0.63, "asymmetry": 0.0, "isotope": "105Pd", "quadrupole_coupling_size_MHz": 10.1, "highest_NQR_line_MHz": 3.03}, "Sn1": {"Vzz_1e21_V_per_m2": -24.3, "asymmetry": 0.0}, "Sn2": {"Vzz_1e21_V_per_m2": -13.4, "asymmetry": 0.29}}}, "structure": {"cell": {"a": 7.755, "c": 4.51}, "sites": [["Ca", "3f", 0.3944, 0, 0], ["Pd", "1a", 0, 0, 0], ["Sn", "2d", "1/3", "2/3", 0.5], ["Sn", "3g", 0.7648, 0, 0.5]], "relaxed_in": "r²SCAN", "starting_structure": "a calculated one from the Alexandria database"}, "ground_state": {"method": "r²SCAN", "program": "our DFT code", "energy_above_hull_meV_per_atom": 25, "magnetic_order": "none"}, "notes_on_the_results": {"notes": ["At Pd, Sn1 and Sn2, a coarser mesh of k-points may change the gradient by up to a quarter, or by 0.04 × 10²¹ V/m² where it is small."]}, "run_times": {"this_property": ["Our DFT code, r²SCAN single point with electric field gradients (9 atoms, 2,178 k-points): 21 s on 16 vCPUs (AMD EPYC).", "Our DFT code, r²SCAN single point with electric field gradients (9 atoms, 896 k-points): 36 s on 4 vCPUs (AMD EPYC).", "Together these used 8.0 vCPU-minutes."]}}